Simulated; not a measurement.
{"formula": "MnAl2", "space_group": "C2/c", "property": "magnetic moments under pressure", "method": {"name": "r²SCAN, from cells of slightly less and more volume with the shape and atoms relaxed, at 0 K", "program": "dft", "known_error": "In our tests of r²SCAN on three strongly magnetic metals, the net moment's fall with pressure was within 12% of the measured one in two of them, but three times too small in YFe₂, and in 29 crystals whose d ln m/d ln V was 1 or more, another meta-GGA found no magnetic order in half, and typically differed by a factor of two in the rest."}, "notes": ["r²SCAN can give V, Cr or Mn moments that are too large, or that the real metal lacks, and may then make it far too soft. In one test, on ten metals in which a third or more of the atoms were of those elements and had at least 1 μB, three bulk moduli were 24 to 43% below the measured ones, and the rest within 18%.", "The remaining notes are on the crystal's structure and ground state.", "r²SCAN can give a metal moments that are too large, or that the real one lacks, and can choose the wrong order."], "values": {"log_moment_slope_with_log_volume": 1.48, "hydrostatic_bulk_modulus_GPa": 95.2}, "structure": {"cell": {"a": 4.767, "b": 8.077, "c": 4.787, "beta": 113.13}, "sites": [["Mn", "4e", 0, 0.0962, 0.25], ["Al", "4e", 0, 0.4272, 0.25], ["Al", "4e", 0, 0.7656, 0.25]], "relaxed_in": "r²SCAN", "starting_structure": "a calculated one from the Alexandria database"}, "ground_state": {"method": "r²SCAN", "program": "dft", "energy_above_hull_meV_per_atom": 32, "magnetic_order": "antiferromagnetic"}, "notes_on_the_results": {"notes": ["With 2% less and more volume (steps of 0.02 in ln V), and the shape and atoms relaxed, in the same magnetic order, the pressure changes by +1.99 and −1.82 GPa, which is a bulk modulus of 95.2 GPa. Each 1% of volume changes a by 0.29%, b by 0.39% and c by 0.28%, and the angles too.", "The integral of the spin density's size, which is 1.10 μB per atom, changes by −3.00% when squeezed and by +2.94% when stretched, so d ln m/d ln V is 1.48.", "The remaining notes are on the crystal's structure and ground state.", "The crystal's relaxation began in space group Fddd with 6 atoms in the primitive cell, and didn't keep that symmetry."]}, "run_times": {"this_property": ["r²SCAN relaxation in a fixed cell, 7 runs (12 atoms, 550 k-points, spin-polarised): from 20 s (2 steps) to 30 s (4 steps) on 16 vCPUs (AMD EPYC), summing to 3.0 min."]}}